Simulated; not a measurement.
{"material": "Cu(111) on TaN-ended Ta₂N(10−11) (ε-Fe₂N structure)", "family": "metal films on conducting carbides and nitrides", "design": {"metal": "Cu(111)", "substrate": "Ta2N(10-11):TaN"}, "interface": "Cu(111) on TaN-ended Ta₂N(10−11) (ε-Fe₂N structure)", "metal_structure": "fcc", "model": "A clean film on a clean face, at 0 K. It is strained to a common cell with at least six of its atoms to a layer, and never to a smaller one or a multiple of that, even where the two lattices match, so it usually meets the face at many different sites. The work of adhesion is the work to part them, or twice the metal's surface energy if that is less. The contact angle follows from it by the Young–Dupré equation.", "method": "r²SCAN+rVV10 with PAW at 450 eV, in the DFT code. The learned potential PET-MAD searched for the face's reconstruction and the film's placing, and DFT relaxed the lowest that it found, with the ceramic's lower half held and the film's outer layers rigid. There is no dipole correction. Each material's crystal and surface energy, and an insulator's band edges, were calculated once beforehand, and aren't among this design's timed runs.", "check_against_measurements": {"summary": "The work of adhesion was compared with published wetting, mostly read at second hand (Samsonov 1980, Xiao 1996, Nicholas 1998, Frage 2002, and others). Nearly all is of liquid drops, whose works were divided by 0.78, the median ratio of the liquids' measured tensions to the calculated surface energies. Only six pairs on these crystals were scored, too few for a verdict. Changes between Ag, Cu, Co and Ni on TiN were 0.89 J/m² off, against 1.68 for predicting none. The one change of substrate was 2.7 J/m² off, against a single doubtful angle for Co on ZrN, so the least change is supported only for a change of metal. On TiN and TiC, Ag, Cu, Co and Sn came out 0.5 to 1.2 J/m² too high. Pairs that reacted in the laboratory or were disputed were left out, though some are allowed here, such as Co on TiC. The angle was not scored, and the height is unchecked. Those six are all on the rock salt structure. Two that were found later, Cu on Mo₂C and Ag on Ti₂SnC, were missed by 0.1 and 0.2 J/m². The second was calculated to wet fully, so its value is just twice silver's surface energy. The other structures are unchecked, as are films of Sb, Bi and compounds.", "properties": {"work of adhesion": {"bar": "missed, with an error in a change of 1.30 J/m² where at most 0.45 was allowed, on 4 independent changes where 8 were needed", "least_change_taken_as_resolved": "1.5 J/m²"}}}, "known_limit": "The work to part is the strained film's, while the metal's surface energy is the unstrained one. The contact angle, the cap on the work of adhesion and any interface energy therefore mix the two, and may be biased where the strain changes the film's area by over 5%, as it does in this cell. The size of that bias wasn't calculated.", "warnings": ["This face's ending names its highest atoms, or an ionic crystal's highest cation, which needn't make up its whole outer plane."], "work_of_adhesion_J_per_m2": 2.57, "work_to_part_J_per_m2": 2.57, "work_to_part_before_sides_relax_J_per_m2": 3.04, "work_to_part_by_PET_MAD_J_per_m2": 2.14, "given_back_as_sides_relax_J_per_m2": {"film": 0.22, "ceramic": 0.25}, "contact_angle_degrees": 67, "metal_surface_energy_J_per_m2": 1.85, "ceramic_surface_energy_mean_of_both_faces_J_per_m2": 3.28, "first_layer_above_highest_ceramic_atom_angstrom": 1.98, "first_layer_to_nearest_ceramic_atom": {"Cu–Ta": {"least_angstrom": 2.39, "mean_angstrom": 2.79, "film_atoms": 12, "film_atoms_near_the_least": 5, "near_means_within_angstrom": 0.35}, "Cu–N": {"least_angstrom": 2.03, "mean_angstrom": 2.93, "film_atoms": 12, "film_atoms_near_the_least": 2, "near_means_within_angstrom": 0.35}}, "in_the_top_angstrom_of_a_cell_of_the_bare_face": "2 N and 2 Ta", "area_angstrom2": 70.9, "film_principal_strains": [0.0483, 0.0267], "angle_as_laid_between_film_shortest_in_plane_bond_and_face_shortest_repeat_degrees": 0.0, "k_mesh": [5, 2, 1], "crystals": ["Ta₂N is indexed in P-31m, with a = 5.279 Å, c = 4.921 Å, as DFT relaxed it. It started from the Materials Project's entry mp-1079438, which PET-MAD relaxed first."], "structure_relaxed_by_PET_MAD": {"cell_angstrom": [[1.931, 4.913, 0.0], [-12.503, 4.913, 0.0], [0.0, 0.0, 28.23]], "elements": ["Ta", "Ta", "Ta", "Ta", "Ta", "Ta", "N", "N", "Ta", "Ta", "N", "N", "Ta", "Ta", "N", "N", "Ta", "Ta", "Ta", "Ta", "Ta", "Ta", "Ta", "Ta", "N", "N", "Ta", "Ta", "N", "N", "Ta", "Ta", "N", "N", "Ta", "Ta", "Ta", "Ta", "Ta", "Ta", "Ta", "Ta", "N", "N", "Ta", "Ta", "N", "N", "Ta", "Ta", "N", "N", "Ta", "Ta", "Cu", "Cu", "Cu", "Cu", "Cu", "Cu", "Cu", "Cu", "Cu", "Cu", "Cu", "Cu", "Cu", "Cu", "Cu", "Cu", "Cu", "Cu", "Cu", "Cu", "Cu", "Cu", "Cu", "Cu", "Cu", "Cu", "Cu", "Cu", "Cu", "Cu", "Cu", "Cu", "Cu", "Cu", "Cu", "Cu", "Cu", "Cu", "Cu", "Cu", "Cu", "Cu", "Cu", "Cu", "Cu", "Cu", "Cu", "Cu"], "positions_angstrom": [[-0.209, 1.63, 5.5], [-5.495, 6.543, 5.5], [-2.83, 2.124, 5.998], [-8.116, 7.037, 5.998], [-5.138, 3.947, 6.497], [-10.424, 8.86, 6.497], [-3.08, 4.065, 6.634], [-10.296, 4.065, 6.634], [-0.985, 4.128, 6.986], [-8.202, 4.128, 6.986], [0.511, 2.659, 7.172], [-6.705, 2.659, 7.172], [-3.323, 6.01, 7.468], [-10.539, 6.01, 7.468], [-1.179, 6.126, 7.834], [-8.396, 6.126, 7.834], [-0.962, 1.324, 8.128], [-6.248, 6.237, 8.128], [-3.303, 3.172, 8.697], [-8.588, 8.086, 8.697], [0.963, 3.393, 9.16], [-6.253, 3.393, 9.16], [-1.378, 5.267, 9.782], [-8.595, 5.267, 9.782], [-1.171, 0.46, 10.05], [-6.457, 5.374, 10.05], [-4.311, 5.483, 10.33], [-11.528, 5.48, 10.328], [-2.823, 3.971, 10.643], [-10.042, 3.966, 10.642], [-1.373, 2.421, 10.973], [-6.659, 7.331, 10.97], [0.76, 2.491, 11.195], [-4.519, 7.405, 11.19], [-4.316, 2.664, 11.444], [-9.61, 7.558, 11.43], [0.61, 4.464, 11.975], [-6.618, 4.453, 11.977], [-2.411, 4.775, 12.6], [-9.656, 4.748, 12.609], [0.605, 1.634, 13.249], [-4.682, 6.532, 13.236], [-2.522, 6.712, 13.433], [-9.754, 6.702, 13.421], [-2.331, 1.772, 13.711], [-7.642, 6.656, 13.682], [1.103, 5.17, 13.906], [-6.124, 5.158, 13.927], [-4.602, 3.712, 14.251], [-9.904, 8.621, 14.238], [-2.499, 3.756, 14.477], [-7.801, 8.599, 14.469], [-0.451, 3.896, 14.607], [-7.677, 3.872, 14.623], [-8.158, 8.177, 16.466], [-7.164, 10.66, 16.523], [-9.824, 10.169, 16.632], [-12.4, 9.81, 16.839], [-8.979, 12.636, 16.518], [-11.445, 12.114, 16.699], [-14.011, 11.698, 16.569], [-16.592, 11.452, 16.416], [-13.117, 14.178, 16.481], [-15.667, 13.803, 16.748], [-5.621, 8.504, 17.014], [-4.663, 11.001, 16.533], [-6.909, 7.527, 18.703], [-5.858, 10.098, 18.706], [-8.373, 9.618, 18.59], [-10.946, 9.189, 18.688], [-7.478, 12.1, 18.56], [-9.997, 11.647, 18.672], [-12.621, 11.274, 18.734], [-15.18, 10.776, 18.563], [-11.664, 13.679, 18.667], [-14.178, 13.275, 18.635], [-16.684, 12.805, 18.764], [-15.788, 15.372, 18.632], [-5.404, 6.999, 20.674], [-4.438, 9.456, 20.674], [-7.005, 9.046, 20.674], [-9.571, 8.637, 20.674], [-6.039, 11.503, 20.674], [-8.606, 11.093, 20.674], [-11.172, 10.684, 20.674], [-13.739, 10.274, 20.674], [-10.207, 13.14, 20.674], [-12.773, 12.731, 20.674], [-15.34, 12.322, 20.674], [-14.374, 14.778, 20.674], [-8.182, 8.091, 22.73], [-7.217, 10.548, 22.73], [-9.783, 10.138, 22.73], [-12.35, 9.729, 22.73], [-8.818, 12.595, 22.73], [-11.384, 12.185, 22.73], [-13.951, 11.776, 22.73], [-16.517, 11.366, 22.73], [-12.985, 14.232, 22.73], [-15.552, 13.823, 22.73], [-5.616, 8.5, 22.73], [-4.65, 10.957, 22.73]]}, "structure_relaxed_by_DFT": {"cell_angstrom": [[1.931, 4.913, 0.0], [-12.503, 4.913, 0.0], [0.0, 0.0, 28.23]], "elements": ["Ta", "Ta", "Ta", "Ta", "Ta", "Ta", "N", "N", "Ta", "Ta", "N", "N", "Ta", "Ta", "N", "N", "Ta", "Ta", "Ta", "Ta", "Ta", "Ta", "Ta", "Ta", "N", "N", "Ta", "Ta", "N", "N", "Ta", "Ta", "N", "N", "Ta", "Ta", "Ta", "Ta", "Ta", "Ta", "Ta", "Ta", "N", "N", "Ta", "Ta", "N", "N", "Ta", "Ta", "N", "N", "Ta", "Ta", "Cu", "Cu", "Cu", "Cu", "Cu", "Cu", "Cu", "Cu", "Cu", "Cu", "Cu", "Cu", "Cu", "Cu", "Cu", "Cu", "Cu", "Cu", "Cu", "Cu", "Cu", "Cu", "Cu", "Cu", "Cu", "Cu", "Cu", "Cu", "Cu", "Cu", "Cu", "Cu", "Cu", "Cu", "Cu", "Cu", "Cu", "Cu", "Cu", "Cu", "Cu", "Cu", "Cu", "Cu", "Cu", "Cu", "Cu", "Cu"], "positions_angstrom": [[-0.209, 1.63, 5.5], [-5.495, 6.543, 5.5], [-2.83, 2.124, 5.998], [-8.116, 7.037, 5.998], [-5.138, 3.947, 6.497], [-10.424, 8.86, 6.497], [-3.08, 4.065, 6.634], [-10.296, 4.065, 6.634], [-0.985, 4.128, 6.986], [-8.202, 4.128, 6.986], [0.511, 2.659, 7.172], [-6.705, 2.659, 7.172], [-3.323, 6.01, 7.468], [-10.539, 6.01, 7.468], [-1.179, 6.126, 7.834], [-8.396, 6.126, 7.834], [-0.962, 1.324, 8.128], [-6.248, 6.237, 8.128], [-3.303, 3.172, 8.697], [-8.588, 8.086, 8.697], [0.963, 3.393, 9.16], [-6.253, 3.393, 9.16], [-1.378, 5.267, 9.782], [-8.595, 5.267, 9.782], [-1.171, 0.46, 10.05], [-6.457, 5.374, 10.05], [-4.304, 5.478, 10.302], [-11.522, 5.479, 10.302], [-2.833, 3.946, 10.614], [-10.048, 3.945, 10.613], [-1.366, 2.414, 10.961], [-6.652, 7.322, 10.96], [0.765, 2.486, 11.175], [-4.522, 7.392, 11.174], [-4.31, 2.636, 11.426], [-9.599, 7.54, 11.406], [0.594, 4.452, 11.95], [-6.625, 4.439, 11.958], [-2.428, 4.737, 12.576], [-9.666, 4.723, 12.58], [0.605, 1.623, 13.203], [-4.686, 6.512, 13.196], [-2.536, 6.674, 13.392], [-9.762, 6.681, 13.371], [-2.338, 1.778, 13.676], [-7.645, 6.661, 13.639], [1.103, 5.172, 13.874], [-6.122, 5.15, 13.892], [-4.628, 3.68, 14.206], [-9.918, 8.618, 14.171], [-2.516, 3.746, 14.454], [-7.809, 8.585, 14.439], [-0.459, 3.899, 14.56], [-7.686, 3.863, 14.563], [-8.207, 8.174, 16.39], [-7.215, 10.654, 16.46], [-9.868, 10.153, 16.55], [-12.474, 9.824, 16.77], [-9.042, 12.636, 16.43], [-11.494, 12.105, 16.613], [-14.055, 11.735, 16.479], [-16.646, 11.513, 16.29], [-13.178, 14.21, 16.398], [-15.706, 13.849, 16.675], [-5.67, 8.53, 16.943], [-4.732, 11.016, 16.471], [-6.93, 7.537, 18.608], [-5.882, 10.109, 18.616], [-8.405, 9.631, 18.506], [-10.988, 9.198, 18.583], [-7.506, 12.116, 18.469], [-10.035, 11.648, 18.57], [-12.647, 11.288, 18.631], [-15.202, 10.801, 18.468], [-11.691, 13.676, 18.57], [-14.205, 13.289, 18.54], [-16.713, 12.828, 18.66], [-15.809, 15.402, 18.527], [-5.422, 7.01, 20.554], [-4.457, 9.467, 20.554], [-7.023, 9.058, 20.554], [-9.59, 8.648, 20.554], [-6.058, 11.514, 20.554], [-8.624, 11.105, 20.554], [-11.191, 10.695, 20.554], [-13.757, 10.286, 20.554], [-10.226, 13.152, 20.554], [-12.792, 12.742, 20.554], [-15.358, 12.333, 20.554], [-14.393, 14.79, 20.554], [-8.201, 8.102, 22.61], [-7.235, 10.559, 22.61], [-9.802, 10.149, 22.61], [-12.368, 9.74, 22.61], [-8.836, 12.606, 22.61], [-11.403, 12.196, 22.61], [-13.969, 11.787, 22.61], [-16.536, 11.378, 22.61], [-13.004, 14.244, 22.61], [-15.57, 13.834, 22.61], [-5.634, 8.512, 22.61], [-4.669, 10.968, 22.61]]}, "run_times": ["search of a film's placings with PET-MAD (102 atoms): 82 s on 16 vCPUs (AMD EPYC).", "r²SCAN+rVV10 relaxation of a slab, 5 runs (48 to 102 atoms): 62 to 247 s each on 16 vCPUs (AMD EPYC, Intel Xeon)."]}